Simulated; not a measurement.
{"formula": "CuV2O6", "space_group": "C2/m", "property": "lattice thermal conductivity", "of": {"temperature_K": 300}, "method": {"name": "harmonic phonons by finite displacements in r²SCAN", "program": "Our DFT code for the forces and phonopy 4.13 for the interpolation, with our own scripts for the force constants and sums", "known_error": "In our tests of r²SCAN, 11 of 136 crystals with a measured structure had an imaginary mode, and in 7 crystals whose lowest mode was at 20i to 73i cm⁻¹, VASP's lay within 9 cm⁻¹ of it."}, "notes": ["Wavevectors q are in the reciprocal axes of the conventional cell.", "The remaining notes are on the crystal's structure and ground state.", "r²SCAN can choose the wrong magnetic order, or give one to a crystal that really has none."], "caution": "Some of these results are doubtful; see the notes after them.", "structure": {"cell": {"a": 9.199, "b": 3.502, "c": 6.507, "beta": 109.02}, "sites": [["Cu", "2a", 0, 0, 0], ["V", "4i", 0.1986, 0, 0.6646], ["O", "4i", 0.0372, 0, 0.7337], ["O", "4i", 0.3033, 0, 0.4278], ["O", "4i", 0.3464, 0, 0.892]], "relaxed_in": "r²SCAN", "starting_structure": "a calculated one from the Open Quantum Materials Database"}, "values": {"conductivity_W_per_m_K": null}, "ground_state": {"method": "r²SCAN", "program": "our DFT code", "energy_above_hull_meV_per_atom": 8, "magnetic_order": "antiferromagnetic"}, "notes_on_the_results": {"notes": ["No conductivity was calculated, since the Boltzmann equation needs every phonon to be real.", "There are imaginary modes at 2 of the 6 wavevectors that were calculated. The lowest calculated mode is 54i cm⁻¹ at q = (0, 0, 1/2). It has 50% of its kinetic energy on O and 50% on V, and moves the atoms mostly along b. O moves furthest. So the crystal would distort at 0 K, unless zero-point motion prevents it. Heat can make such a structure stable, which harmonic phonons can't show.", "The remaining notes are on the crystal's structure and ground state.", "The crystal lies 8 meV per atom above another structure of this formula, one from the Materials Project in space group P-1.", "Without a U, the gap in r²SCAN of a compound with moments on an open d shell can be several times too narrow."]}, "run_times": {"this_property": ["Our DFT code, r²SCAN single point, 81 runs (spin-polarised): from 11 s (18 atoms, 120 k-points) to 53 s (36 atoms, 60 k-points) on 16 vCPUs (AMD EPYC), summing to 41 min.", "Our DFT code, PBEsol+U single point, 4 runs (18 atoms, spin-polarised): from 8 s (36 k-points, light settings) to 13 s (60 k-points) on 4 vCPUs (AMD EPYC), summing to 44 s.", "Our DFT code, PBEsol+U single point (18 atoms, 225 k-points, spin-polarised): 18 s on 16 vCPUs (AMD EPYC).", "Our DFT code, PBEsol+U search for the lowest filling of the orbitals, 2 runs (18 atoms, 16 k-points, spin-polarised, light settings): 8 to 19 s each on 4 vCPUs (AMD EPYC).", "Our DFT code, PBEsol+U relaxation (18 atoms, 60 k-points, spin-polarised, 8 steps): 14 s on 16 vCPUs (AMD EPYC).", "Our DFT code, PBEsol+U single point with band energies, 3 runs (18 atoms, 225 k-points, spin-polarised): from 16 s (bands at 52 k-points) to 21 s (bands at 104 k-points) on 16 vCPUs (AMD EPYC), summing to 55 s.", "Our DFT code, PBEsol+U DFPT permittivity and Born charges with their ground state (18 atoms, 108 k-points, 160-point k-mesh for the field's response in a reduced basis, spin-polarised): 5.0 min on 16 vCPUs (AMD EPYC).", "phonopy, phonon spectrum and thermal properties from given force constants (9 atoms): 4 s on 4 vCPUs (Intel Xeon).", "phonopy, phonon density of states from given force constants (9 atoms): 3 s on 4 vCPUs (Intel Xeon).", "Together these used 13 vCPU-hours."]}}